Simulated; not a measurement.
{"formula": "Ca2Ru2Zn", "space_group": "Immm", "property": "relaxed structure and formation energy", "method": {"name": "r²SCAN", "program": "dft", "known_error": "On alloys and other crystals with few anions or none in our tests, it missed measured formation enthalpies by 0.05 eV per atom and volumes by 1.5% on average. Its competing phases and elements may have used any of our builds. Put on one zero, their energies agreed within 0.13 meV per atom in nine of ten, but about one magnetic run in fifty ended in another state."}, "notes": ["A learned potential took the relaxation's first steps, and DFT finished it. No distortion of lower symmetry was looked for, except any that an order of spins or orbitals brings, so the crystal may be unstable against one.", "The hull is built from a list of measured and predicted phases of these elements, in the same method. Most of those were relaxed by a learned potential and then loosely by DFT, which in a few left the potential's cell as it was.", "In our tests the cohesive energies of 22 transition metals missed by 0.4 eV per atom on average, and a compound carries its elements' errors in proportion.", "The states at the Fermi level are averaged over about 0.1 eV.", "The formation energy is relative to fcc Ca, hcp Ru and hcp Zn.", "Our list of phases has no other structure of this formula, so none was compared."], "structure": {"cell": {"a": 4.526, "b": 4.876, "c": 9.332}, "sites": [["Ca", "4i", 0, 0, 0.3044], ["Ru", "4g", 0, 0.2585, 0], ["Zn", "2b", 0, 0.5, 0.5]], "relaxed_in": "r²SCAN", "before_relaxation": {"source": "a calculated one from the Alexandria database", "space_group": "Immm", "cell": {"a": 4.562, "b": 4.973, "c": 9.272}, "sites": [["Ca", "4i", 0, 0, 0.3037], ["Ru", "4g", 0, 0.2581, 0], ["Zn", "2b", 0, 0.5, 0.5]]}}, "values": {"formation_energy_eV_per_atom": -0.105, "energy_above_hull_meV_per_atom": 9, "cohesive_energy_eV_per_atom": 3.75, "band_gap_eV": 0.0, "states_at_fermi_level_per_eV_per_atom": 0.36, "unenhanced_sommerfeld_coefficient_mJ_per_K2_per_mol_of_atoms": 0.85, "density_g_per_cm3": 5.61, "volume_Å3_per_atom": 20.6, "magnetic_order": "none", "dimensions_of_bonding": 3, "is_polar": false, "nearest_neighbours_Å": {"Ru–Ru": 2.36, "Ru–Zn": 2.59, "Ca–Zn": 3.05}, "neighbours": {"Ca": "4 Zn (2 at 3.05 and 2 at 3.63 Å), 6 Ru (2 at 3.11 and 4 at 3.14 Å) and 4 Ca at 3.48 Å", "Ru": "2 Ru at 2.36 and 2.52 Å, 2 Zn at 2.59 Å and 6 Ca (2 at 3.11 and 4 at 3.14 Å)", "Zn": "4 Ru at 2.59 Å and 8 Ca (4 at 3.05 and 4 at 3.63 Å) [distorted icosahedron]"}, "lowest_mixture_of_other_formulas": [{"formula": "CaRuZn", "space_group": "Imma", "share_of_atoms": 0.6, "formation_energy_eV_per_atom": -0.189, "structure_is_from": "Alexandria"}, {"formula": "Ca", "share_of_atoms": 0.2}, {"formula": "Ru", "share_of_atoms": 0.2}], "energy_above_that_mixture_meV_per_atom": 9}, "notes_on_the_results": {"notes": ["The relaxed crystal is itself among the listed phases, one built by analogy with a form of Pr₂Ru₂Zn.", "No lower state came from starting with parallel spins."]}, "run_times": {"relaxation_and_ground_state": ["The learned potential PET-MAD, first guess at the structure, which DFT may not use (5 atoms): 12 s on 4 vCPUs (AMD EPYC).", "r²SCAN single point, 5 runs (5 atoms): from 4 s (320 k-points, light settings) to 12 s (864 k-points) on 4 vCPUs (AMD EPYC), summing to 42 s.", "r²SCAN relaxation (5 atoms, 432 k-points, 5 steps): 11 s on 4 vCPUs (AMD EPYC).", "r²SCAN single point with band energies (5 atoms, 432 k-points, bands at 326 k-points): 18 s on 4 vCPUs (AMD EPYC).", "Together these used 5.5 vCPU-minutes."]}}